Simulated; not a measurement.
{"formula": "BaNiSbH2", "space_group": "P6_3/mmc", "property": "relaxed structure and formation energy", "method": {"name": "r²SCAN", "program": "dft", "known_error": "On compounds other than oxides and halides in our tests, it missed measured formation enthalpies by 0.06 eV per atom and volumes by 1.6% on average. Its competing phases and elements may have used any of our builds. Put on one zero, their energies agreed within 0.13 meV per atom in nine of ten, but about one magnetic run in fifty ended in another state."}, "notes": ["A learned potential took the relaxation's first steps, and DFT finished it. No distortion of lower symmetry was looked for, except any that an order of spins or orbitals brings, so the crystal may be unstable against one.", "The values with spin–orbit coupling rest on a further run, with no atom moved. All the others leave it out.", "The hull is built from a list of measured and predicted phases of these elements, in the same method. Most of those were relaxed by a learned potential and then loosely by DFT, which in a few left the potential's cell as it was.", "In our tests the cohesive energies of 22 transition metals missed by 0.4 eV per atom on average, and a compound carries its elements' errors in proportion.", "The states at the Fermi level are averaged over about 0.1 eV.", "The formation energy leaves out zero-point energy, which matters with so much hydrogen.", "Our list of phases has no other structure of this formula, so none was compared."], "values": {"formation_energy_eV_per_atom": -0.579, "energy_above_hull_meV_per_atom": 0, "cohesive_energy_eV_per_atom": 3.36, "band_gap_eV": 0.0, "states_at_fermi_level_per_eV_per_atom": 0.32, "unenhanced_sommerfeld_coefficient_mJ_per_K2_per_mol_of_atoms": 0.76, "density_g_per_cm3": 6.17, "volume_Å3_per_atom": 17.2, "magnetic_order": "none", "formation_energy_with_spin_orbit_eV_per_atom": -0.58, "band_gap_with_spin_orbit_eV": 0.0, "states_at_fermi_level_with_spin_orbit_per_eV_per_atom": 0.32, "dimensions_of_bonding": 3, "is_polar": false, "nearest_neighbours_Å": {"Ni–H": 1.54, "Ni–Sb": 2.59, "Ba–H": 2.75}, "neighbours": {"Ba": "6 H at 2.75 Å, 6 Ni at 3.58 Å and 6 Sb at 3.58 Å", "Ni": "2 H at 1.54 Å (180° apart), 3 Sb at 2.59 Å and 6 Ba at 3.58 Å", "Sb": "3 Ni at 2.59 Å and 6 Ba at 3.58 Å", "H": "1 Ni at 1.54 Å and 3 Ba at 2.75 Å"}, "lowest_mixture_of_other_formulas": [{"formula": "BaNi2H6", "space_group": "P6/mmm", "share_of_atoms": 0.6, "formation_energy_eV_per_atom": -0.333, "structure_is_by_analogy": true}, {"formula": "BaSb", "space_group": "P-62m", "share_of_atoms": 0.267, "formation_energy_eV_per_atom": -1.234, "structure_is_from": "OQMD"}, {"formula": "NiSb", "space_group": "P6_3/mmc", "share_of_atoms": 0.133, "formation_energy_eV_per_atom": -0.255, "structure_is_from": "the Materials Project"}], "energy_above_that_mixture_meV_per_atom": -15}, "structure": {"cell": {"a": 4.489, "c": 9.857}, "sites": [["Ba", "2a", 0, 0, 0], ["Ni", "2c", "1/3", "2/3", 0.25], ["Sb", "2d", "1/3", "2/3", 0.75], ["H", "4f", "1/3", "2/3", 0.0942]], "relaxed_in": "r²SCAN", "before_relaxation": {"source": "a calculated one, made by putting other elements into a structure from the Materials Project or the Crystallography Open Database and relaxing it with the learned potential PET-OMat", "space_group": "P6_3/mmc", "cell": {"a": 4.503, "c": 9.958}, "sites": [["Ba", "2a", 0, 0, 0], ["Ni", "2c", "1/3", "2/3", 0.25], ["Sb", "2d", "1/3", "2/3", 0.75], ["H", "4f", "1/3", "2/3", 0.0947]]}}, "notes_on_the_results": {"notes": ["Through its 6 H, Ba shares edges with 6 Ba. That count leaves out Ni and Sb.", "The formation energy is relative to bcc Ba, ferromagnetic fcc Ni, rhombohedral Sb and H₂ molecules.", "No lower state came from starting with parallel or opposed spins."]}, "run_times": {"relaxation_and_ground_state": ["The learned potential PET-OMat, first guess at the structure, which DFT may not use (10 atoms): 8 s on 4 vCPUs (AMD EPYC).", "r²SCAN single point, 7 runs (10 atoms): from 10 s (75 k-points, spin-polarised) to 24 s (256 k-points, spin-polarised, light settings) on 4 vCPUs (Intel Xeon), summing to 1.8 min.", "r²SCAN single point, 3 runs (20 atoms, 128 k-points, spin-polarised, light settings): 12 to 22 s each on 16 vCPUs (Intel Xeon), summing to 50 s.", "r²SCAN relaxation, 2 runs (10 atoms, 5 steps): 12 s (324 k-points) and 12 s (605 k-points) on 16 vCPUs (Intel Xeon).", "r²SCAN single point with band energies (10 atoms, 324 k-points, bands at 128 k-points): 9 s on 16 vCPUs (Intel Xeon).", "r²SCAN single point with density of states (10 atoms, 147 k-points, 1,176-point k-mesh for the density of states): 19 s on 4 vCPUs (Intel Xeon).", "r²SCAN+SOC single point with density of states (10 atoms, 147 k-points, 1,176-point k-mesh for the density of states): 23 s on 16 vCPUs (Intel Xeon).", "Together these used 37 vCPU-minutes."]}}